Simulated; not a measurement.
{"formula": "Ti2VO5", "space_group": "C2/c", "property": "magnetic ordering temperature, exchange couplings and magnons", "method": {"name": "r²SCAN+U (U = 1.4 eV on Ti and 1 eV on V) fit to collinear orders' energies, with a classical Monte Carlo", "program": "The DFT code and UppASD 6.0.2", "known_error": "On oxides and fluorides with a U it was mostly too low, and came within a quarter of the measured ordering temperature for 7 of 9 in our first test but only 1 of 11 in a second, where it gave 0.1 to 2 times the measured one, and it was far too high for a ferromagnetic iodide."}, "notes": ["These values belong to the calculated collinear order, which may well not be the real one, and another order would have others.", "The couplings are from the energies of collinear orders, with the relaxed crystal held. 16 runs were made, in cells of up to 32 atoms. The k-meshes have 54 to 108 points.", "The model leaves out anisotropy, which can hold a collinear order against a small gain.", "The Curie–Weiss temperature is much rougher than an ordering temperature, and can have the wrong sign where couplings compete.", "A coupling's neighbours are the number of such pairs that an atom of its first site has, on average.", "With the same couplings, quantum spins S would have mean-field and Curie–Weiss temperatures (S + 1)/S times as large as these classical ones.", "With a U the couplings and magnons may still be too strong. Classical spins order too low, which can hide that in the temperature.", "The remaining notes are on the crystal's structure and ground state.", "In our tests on oxides, the gap in r²SCAN with a U missed measured ones by 0.5 eV on average, and was about as often too wide as too narrow.", "r²SCAN+U can choose the wrong magnetic order, or give one to a crystal that really has none."], "caution": "Some of these results are doubtful; see the notes after them.", "structure": {"cell": {"a": 10.082, "b": 5.119, "c": 7.095, "beta": 110.76}, "sites": [["Ti", "8f", 0.1321, 0.4853, 0.2159], ["V", "4a", 0, 0, 0], ["O", "4e", 0, 0.2132, 0.25], ["O", "8f", 0.0845, 0.3533, 0.9427], ["O", "8f", 0.1953, 0.1714, 0.6639]], "relaxed_in": "r²SCAN+U (U = 1.4 eV on Ti and 1 eV on V)", "starting_structure": "a calculated one from the Open Quantum Materials Database"}, "values": {"neel_temperature_K": null, "mean_field_temperature_K": null, "curie_weiss_temperature_K": 7.5, "model_keeps_the_order": false, "magnon_bandwidth_meV": null, "mean_spins_with_what_they_induce_μB": {"V": 3.0}, "chief_couplings": [{"pair": "V–V", "distance_Å": 3.55, "neighbours": 2, "spins": "opposed", "J_meV": -4.54}, {"pair": "V–V", "distance_Å": 5.12, "neighbours": 2, "spins": "opposed", "J_meV": 0.35}, {"pair": "V–V", "distance_Å": 5.65, "neighbours": 4, "spins": "half opposed", "J_meV": 1.38}, {"pair": "V–V", "distance_Å": 5.65, "neighbours": 2, "spins": "half opposed", "J_meV": 0.74}, {"pair": "V–V", "distance_Å": 6.23, "neighbours": 4, "spins": "parallel", "J_meV": 0.92}, {"pair": "V–V", "distance_Å": 7.1, "neighbours": 2, "spins": "parallel", "J_meV": -0.18}]}, "ground_state": {"method": "r²SCAN+U", "program": "dft", "energy_above_hull_meV_per_atom": 11, "magnetic_order": "antiferromagnetic"}, "notes_on_the_results": {"notes": ["They are fitted to E = −Σ J e·e over pairs of unit vectors, so a positive J favours parallel spins. There are 7 couplings, out to 7.1 Å, which take in those of longer bonds. Of the couplings, 1 is too small to tell from none, and taken as none. The fit misses the energies by 0.18 meV per spin, where those energies span 13 meV per spin. So large a misfit could hide weak couplings that matter, so the results are rough.", "All of one atom's couplings add up to: V +11.7 meV. In such a sum each counts as positive where it favours this order. In the model, parallel spins lie 4.9 meV per spin above this order, with the structure held.", "Cooled in UppASD, the model ends in a spiral or canted state, 0.34 meV per spin below this order. That gain is 5.5% of the cooled state's energy. In that state the V–V pairs at 5.65 Å that are opposed in this order have a mean cosine of +0.09, and the V–V pairs at 5.65 Å that are parallel in this order have a mean cosine of +0.12. The gain is under twice what the fit misses its own energies by, so it doesn't show which state is really lower.", "In a classical Monte Carlo (UppASD) the cooled state orders at 23 K, against 48 K in mean field. Since that state isn't the collinear order that was calculated, neither of its temperatures is given as a value."]}, "run_times": {"this_property": ["r²SCAN+U single point, 16 runs (spin-polarised): from 9 s (16 atoms, 108 k-points) to 65 s (32 atoms, 60 k-points) on 16 vCPUs, summing to 8.9 min.", "UppASD, classical Heisenberg Monte Carlo temperature scan with the model's ground state (4 spins and 32 couplings per cell, supercells of some thousands of spins): 28 s on 16 vCPUs (AMD EPYC).", "Together these used 2.5 vCPU-hours."]}}